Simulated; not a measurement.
{"formula": "La5SnSe4", "space_group": "I4/m", "property": "electric field gradients and quadrupole couplings", "method": {"name": "r²SCAN+rVV10", "program": "our DFT code", "known_error": "In our tests on 74 crystals, 83 quadrupole couplings of various elements lay typically 10% from the measured ones, and within 25% four times in five, though small ones can be far off."}, "notes": ["The gradients are for atoms at rest. Vzz is the tensor's principal value of largest size. A coupling is the size of eQVzz/h, for the isotope's tabulated quadrupole moment Q (Stone, IAEA, INDC(NDS)-0833, 2021). A site's number counts its element's sites in the structure's order.", "Spin–orbit coupling is left out, which can move the gradients at and beside Sn. In our tests it moved some heavy elements' by next to nothing, and Bi's in Bi₂Se₃ by over half."], "caution": "Some of these results are doubtful; see the notes after them.", "structure": {"cell": {"a": 9.788, "c": 6.189}, "sites": [["La", "2a", 0, 0, 0], ["La", "8h", 0.195, 0.3982, 0], ["Sn", "2b", 0, 0, 0.5], ["Se", "8h", 0.1029, 0.6995, 0]], "relaxed_in": "r²SCAN+rVV10", "starting_structure": "a calculated one from the Alexandria database"}, "values": {"sites": {"La1": {"Vzz_1e21_V_per_m2": -10.6, "asymmetry": 0.0, "Vzz_axis": "along c (towards a neighbouring Sn)", "isotope": "139La", "quadrupole_coupling_size_MHz": 52.9, "highest_NQR_line_MHz": 11.3}, "La2": {"Vzz_1e21_V_per_m2": -5.42, "asymmetry": 0.25, "Vzz_axis": "at right angles to c (along its bonds to Se and Sn)", "isotope": "139La", "quadrupole_coupling_size_MHz": 27.0, "highest_NQR_line_MHz": 5.75}, "Sn": {"Vzz_1e21_V_per_m2": 3.36, "asymmetry": 0.0}, "Se": {"Vzz_1e21_V_per_m2": -1.06, "asymmetry": 0.23}}}, "ground_state": {"method": "r²SCAN+rVV10", "program": "our DFT code", "energy_above_hull_meV_per_atom": 2, "magnetic_order": "none"}, "repeats": [{"of": "a calculation of field gradients", "report": ["Electric field gradients at La, by VASP in r²SCAN+rVV10, for the crystal at rest. Vzz is the tensor's principal value of largest size, in 10²¹ V/m², and η its asymmetry. C_Q is the size of eQVzz/h, for ¹³⁹La, which has spin 7/2 and Q = +206 mb. Every atom is held where it was in our DFT code's calculation of the field gradients.", "La1: Vzz = −9.87 along c (towards a neighbouring Sn) and η = 0, so ¹³⁹La has C_Q = 49.2 MHz and its highest NQR line at 10.5 MHz.", "La2: Vzz = −5.04 at right angles to c (along its bonds to Se and Sn) and η = 0.26, so ¹³⁹La has C_Q = 25.1 MHz and its highest NQR line at 5.34 MHz.", "Of these sites La1 counts, since its gradient is the largest.", "Vzz at other sites: Sn +3.04, Se −1.06.", "Spin–orbit coupling is left out, which can move the gradients at and beside Sn.", "In our tests in r²SCAN, gradients of over 10²¹ V/m² differed between the two codes by 2.5% in the median, and by 14% or more at one site in ten.", "The number of sites follows from the structure, which the repeat holds, so it isn't checked."]}], "notes_on_the_results": {"notes": ["At Sn and Se, a coarser mesh of k-points may change the gradient by up to a quarter, or by 0.04 × 10²¹ V/m² where it is small."]}, "run_times": {"this_property": ["Our DFT code, r²SCAN+rVV10 single point with electric field gradients, 2 runs (10 atoms): 20 s (768 k-points) and 27 s (1,296 k-points) on 16 vCPUs (AMD EPYC)."]}}